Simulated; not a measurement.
{"formula": "NaLaMgTeO6", "space_group": "P2_1/m", "property": "lattice thermal conductivity", "of": {"temperature_K": 300}, "method": {"name": "harmonic phonons by finite displacements in r²SCAN", "program": "Our DFT code for the forces and phonopy 4.13 for the interpolation, with our own scripts for the force constants and sums", "known_error": "In our tests of r²SCAN, 11 of 136 crystals with a measured structure had an imaginary mode, and in 7 crystals whose lowest mode was at 20i to 73i cm⁻¹, VASP's lay within 9 cm⁻¹ of it."}, "notes": ["Wavevectors q are in the reciprocal axes of the conventional cell.", "The values leave out spin–orbit coupling.", "The remaining notes are on the crystal's structure and ground state.", "The gap in r²SCAN is typically 20 to 30% too narrow, by our tests."], "caution": "Some of these results are doubtful; see the notes after them.", "structure": {"cell": {"a": 5.569, "b": 5.542, "c": 7.86, "beta": 90.29}, "sites": [["Na", "2e", 0.2364, 0.25, 0.4993], ["La", "2e", 0.2451, 0.25, 0.0012], ["Mg", "2e", 0.7484, 0.25, 0.2682], ["Te", "2e", 0.7445, 0.25, 0.7434], ["O", "2e", 0.6695, 0.25, 0.5132], ["O", "2e", 0.8069, 0.25, 0.9931], ["O", "4f", 0.0162, 0.5051, 0.2662], ["O", "4f", 0.4951, 0.509, 0.2008]], "relaxed_in": "r²SCAN", "starting_structure": "a calculated one from the Materials Project"}, "values": {"conductivity_W_per_m_K": null}, "ground_state": {"method": "r²SCAN", "program": "our DFT code", "energy_above_hull_meV_per_atom": 0, "magnetic_order": "none"}, "notes_on_the_results": {"notes": ["No conductivity was calculated, since the Boltzmann equation needs every phonon to be real.", "There are imaginary modes at 2 of the 8 wavevectors that were calculated. The lowest calculated mode is 78i cm⁻¹ at q = (0, 0, 1/2). It has 94% of its kinetic energy on O. O moves furthest. So the crystal would distort at 0 K, unless zero-point motion prevents it. Heat can make such a structure stable, which harmonic phonons can't show."]}, "run_times": {"this_property": ["Our DFT code, r²SCAN single point, 37 runs (20 atoms, 32 k-points): 13 to 26 s each on 4 vCPUs (AMD EPYC), summing to 12 min.", "Our DFT code, r²SCAN single point, 114 runs (40 atoms, 16 k-points): 10 to 16 s each on 16 vCPUs (AMD EPYC), summing to 24 min.", "Our DFT code, r²SCAN DFPT permittivity and Born charges with their ground state (20 atoms, 36 k-points, further k-points of its own for the field's response): 30 s on 16 vCPUs (AMD EPYC).", "phonopy, phonon spectrum and thermal properties from given force constants (20 atoms): 15 s on 4 vCPUs (Intel Xeon).", "phonopy, phonon density of states from given force constants (20 atoms): 5 s on 4 vCPUs (Intel Xeon).", "Together these used 7.4 vCPU-hours."]}}